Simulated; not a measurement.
{"formula": "Ag3WO3F3", "space_group": "R3", "property": "Raman spectrum", "method": {"name": "harmonic modes at Γ, from force constants, Born charges and Raman tensors by perturbation theory in r²SCAN, with Placzek's formula for a powder's areas at 532 nm and 300 K, off resonance", "program": "The DFT code, with our own scripts for the modes, their symmetries and their areas", "known_error": "In our tests on 40 insulators, half of 110 measured Raman lines were met within 1.4%, and nine in ten within 7%; the line of largest area was the one that is measured strongest in 8 of 10 crystals (whose spectra we took from memory), and no efficiency was set against a measured one."}, "notes": ["Strongest means of largest area. Widths aren't calculated, and a narrow line may stand taller.", "Only a few kinds of bond are examined in naming a mode's motion, so it may also stretch others.", "Stability away from Γ wasn't calculated.", "The values leave out spin–orbit coupling.", "The remaining notes are on the crystal's structure and ground state.", "r²SCAN puts Cu's and Ag's filled d levels too high, so such a compound's gap is typically 0.8 to 1.5 eV too narrow, and can close."], "caution": "Some of these results are doubtful; see the notes after them.", "structure": {"cell": {"a": 5.949, "c": 13.728}, "sites": [["Ag", "3a", 0, 0, 0], ["Ag", "3a", 0, 0, 0.2253], ["Ag", "3a", 0, 0, 0.4865], ["W", "3a", 0, 0, 0.7554], ["O", "9b", 0.0261, 0.2817, 0.8123], ["F", "9b", 0.0957, 0.6925, 0.3183]], "relaxed_in": "r²SCAN", "starting_structure": "a calculated one, made by putting other elements into a structure from the Materials Project or the Crystallography Open Database and relaxing it with the learned potential PET-OMat"}, "values": {"lines_allowed_by_symmetry": 18, "strongest_line_cm-1": 885, "strongest_line_percent_of_area": 64, "strongest_line_efficiency_1e-9_per_cm_per_sr": 1400, "total_efficiency_1e-9_per_cm_per_sr": 2200, "lines": [{"frequency_cm-1": 33, "symmetry": "A", "area_percent_of_strongest": null, "kinetic_energy_and_motion": "Ag 79%"}, {"frequency_cm-1": 41, "symmetry": "E", "area_percent_of_strongest": null, "kinetic_energy_and_motion": "Ag 38%, O 35%, F 24%"}, {"frequency_cm-1": 57, "symmetry": "A", "area_percent_of_strongest": 7, "kinetic_energy_and_motion": "Ag 98%"}, {"frequency_cm-1": 77, "symmetry": "A", "area_percent_of_strongest": 4, "kinetic_energy_and_motion": "Ag 67%, W 17%"}, {"frequency_cm-1": 89, "symmetry": "E", "area_percent_of_strongest": 5, "kinetic_energy_and_motion": "Ag 90%"}, {"frequency_cm-1": 108, "symmetry": "E", "area_percent_of_strongest": 2, "kinetic_energy_and_motion": "Ag 63%, F 20%"}, {"frequency_cm-1": 130, "symmetry": "E", "area_percent_of_strongest": "<1", "kinetic_energy_and_motion": "Ag 46%, F 30%, W 19%"}, {"frequency_cm-1": 170, "symmetry": "E", "area_percent_of_strongest": 3, "kinetic_energy_and_motion": "F 40%, O 35%, W 18%"}, {"frequency_cm-1": 193, "symmetry": "A", "area_percent_of_strongest": 2, "kinetic_energy_and_motion": "F 93%"}, {"frequency_cm-1": 256, "symmetry": "A", "area_percent_of_strongest": 3, "kinetic_energy_and_motion": "O 52%, F 30%, W 16%"}, {"frequency_cm-1": 278, "symmetry": "E", "area_percent_of_strongest": "<1", "kinetic_energy_and_motion": "F 72%"}, {"frequency_cm-1": 300, "symmetry": "A", "area_percent_of_strongest": "<1", "kinetic_energy_and_motion": "F 57%, O 39%"}, {"frequency_cm-1": 328, "symmetry": "A", "area_percent_of_strongest": "<1", "kinetic_energy_and_motion": "O 84%; bends WO₃ groups"}, {"frequency_cm-1": 365, "symmetry": "E", "area_percent_of_strongest": 20, "kinetic_energy_and_motion": "O 62%, F 35%; bends WO₃ groups"}, {"frequency_cm-1": 402, "symmetry": "E", "area_percent_of_strongest": 2, "kinetic_energy_and_motion": "F 66%, O 32%; stretches W–F"}, {"frequency_cm-1": 437, "symmetry": "A", "area_percent_of_strongest": "<1", "kinetic_energy_and_motion": "F 88%; stretches W–F"}, {"frequency_cm-1": 766, "symmetry": "E", "area_percent_of_strongest": 6, "kinetic_energy_and_motion": "O 91%; stretches W–O antisymmetrically"}, {"frequency_cm-1": 885, "symmetry": "A", "area_percent_of_strongest": 100, "kinetic_energy_and_motion": "O 95%; stretches W–O symmetrically"}], "optical_modes_by_where_symmetry_allows_them": {"Raman and infrared": "9A + 9E"}, "mean_electronic_permittivity": 4.01}, "ground_state": {"method": "r²SCAN", "program": "dft", "energy_above_hull_meV_per_atom": 0, "magnetic_order": "none"}, "notes_on_the_results": {"notes": ["Its lines under 50 cm⁻¹ aren't counted among the strongest, in the shares or in the efficiencies. They lie close to the laser's own line, and their areas go nearly as the inverse square of an unsure frequency. As calculated, and in percent of the strongest line above 50 cm⁻¹, those areas are 5 at 33 and 28 at 41 cm⁻¹.", "In the vibration at 885 cm⁻¹, with the largest move of an atom taken as 0.1 Å, the first-order changes of length include +0.10 Å for W–O (1.78 Å long) and −0.08 to −0.05 Å for Ag–O (2.31 to 2.37 Å long, and changing most at 2.37).", "For the three strongest lines above 50 cm⁻¹, the sites with at least 15% of the kinetic energy are: O (95%) in the A line at 885 cm⁻¹; O (62%) and F (35%) in the E line at 365 cm⁻¹; Ag2 (58%), Ag3 (21%) and Ag1 (20%) in the A line at 57 cm⁻¹. An element's sites are numbered in the structure's order.", "With a least direct gap of only 2.36 eV in r²SCAN, the Raman strengths are rough, and in our test a gap of 1.2 eV gave ZnO the wrong strongest line. They grow fast as a gap narrows, so any error in the gap shows in them, and a laser of 2.33 eV that is near the real gap, or above it, gives other strengths, by resonance.", "Polar modes are given at their transverse frequencies, with only the Raman area that is scattered within about 15 cm⁻¹ of those. Their longitudinal and oblique waves scatter at other frequencies, up to 894 cm⁻¹, and are left out of the lines, the total and the shares.", "The remaining notes are on the crystal's structure and ground state.", "The crystal's relaxation moved far from the starting structure."]}, "run_times": {"this_property": ["r²SCAN DFPT Γ-point phonons, permittivity and Born charges with their ground state (10 atoms, 5×5×5 k-mesh, further k-points of its own for the field's response): 25 s on 16 vCPUs (AMD EPYC).", "r²SCAN DFPT Raman tensors and χ⁽²⁾ with their ground state (10 atoms, 4×4×4 k-mesh, further k-points of its own for the field's response): 1.9 min on 16 vCPUs (Intel Xeon).", "Together these used 37 vCPU-minutes."]}}